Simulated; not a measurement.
{"step": "H in the O vacancy + H on a nearby anion → the vacancy + H₂, in a cell of charge +2", "site": "a vacancy of O", "place": "5.0 Å into the amorphous Al₂O₃ from interface 1, β-Ga₂O₃(-201) under amorphous Al₂O₃", "stack": "amorphous Al₂O₃ on β-Ga₂O₃(-201)", "series": ["the reactions of one O vacancy (at O270, a vacancy of O) in a stack of amorphous Al₂O₃ on β-Ga₂O₃(-201), by the reagent", "the step H in the O vacancy + H on a nearby anion → the vacancy + H₂, in a cell of charge +2, at the O vacancy of amorphous Al₂O₃ in a stack of amorphous Al₂O₃ on β-Ga₂O₃(-201), by its depth at interface 1, β-Ga₂O₃(-201) under amorphous Al₂O₃"], "model": "The clean cell has 270 atoms and is 10.6 × 10.6 Å in the plane. It repeats 14 Å of β-Ga₂O₃ and 11 Å of amorphous Al₂O₃, with no vacuum. The periodic stack has 14 Å of β-Ga₂O₃(-201), at its own lattice, and 11 Å of amorphous Al₂O₃, with two abrupt interfaces and no hydrogen. The glass was melted and quenched between the crystal's faces, with springs to keep the crystal whole, on the learned potential NEP89, and then annealed on the learned potential PET-MAD, while a restraint kept the layers from polarising along the normal. This one was chosen from 8 that r²SCAN relaxed, by their energies, gaps, built-in fields and odd coordinations. r²SCAN aged it by keeping whichever of 350 local disturbances lowered it, and relaxed its atoms and its period. It keeps a mean in-plane tension of 4 GPa, the interfaces' own included. It is one model of many possible local structures. The Al₂O₃ has partly ordered, following the crystal, with its O in five planes, so it is no true glass, though its band edges are taken as the glass's.", "method": "Plane-wave PAW DFT in our DFT code, with waves that fade out about a cutoff of 510 eV and end at 561, the one k-point (¼, ¼, ¼) and 0.01 eV of Gaussian smearing. A model of springs sketched routes for this step, with its possible partners and the sides from which they meet. A learned potential followed those, and proposed 4 routes. The meta-GGA r²SCAN took a single point at each one's top, and relaxed the ends of the lowest 3, with all atoms free in a fixed lattice. It ran a climbing-image nudged elastic band of five inner images on 2 of them, and the one with about the lowest top is given, with a preference for the named bonds and for low ends. The screened hybrid HSE06 then relaxed that route's ends and band again. The values in the double range-separated hybrid HISS are single points on HSE06's structures. A charge's periodic images are removed by this study's own solution of Komsa and Pasquarello's model for layered dielectrics. A band edge is the bulk's in the same functional, lined up by the potential in its layer. Every functional's start, top and end were solved with a search for lower electronic states. This is one step at one site of one model, and another mechanism can be lower. The energies have no vibrations, tunnelling or temperature.", "known_errors": "Against 10 measured activation energies of H₂'s reaction with dangling bonds and of the H's loss, with zero-point terms, HSE06 was 0.35 eV off on average (16% of their size). That missed our marks, but beat predicting no change between like cases. The others' mean misses were: HISS 0.36 eV (17%), r²SCAN 0.39 eV (18%). At the Si and Ge of a channel, its barriers counted from H₂ in the gas were on average 0.33 eV too low (21%), and its energies to free an H atom 0.48 eV too high (18%). Some of the measured barriers count from H₂ dissolved in the oxide, which could move that first error by 0.1 eV (6%) either way. Those are all in Si, SiGe, SiC or SiO₂, and no other material's, passivant's or step's energy was checked. In 162 cases drawn at random, a wider search from another seed found a top over 0.1 eV lower in r²SCAN for 11, by up to 1.05 eV (65% of its barrier). In 124 cases, VASP's r²SCAN barrier on the same structures differed by 0.01 eV on average (0.9%).", "conventions": "The reaction energy is the end's less the start's. Each is this route's own local minimum, with the reactants or the products side by side, and their lowest form can lie well under it. Atoms keep their numbers in the clean stack, but for added ones and the site's own H, which follow those, and z runs across the layers. Each near atom is given in one periodic image, so a bond may cross the cell's edge. An IAO charge is an atom's charge in our DFT code's intrinsic atomic orbitals. This thin cell's gap is wider than the bulk's, so it can hold a carrier on atoms that it would leave in a thick layer.", "bonds_in_HSE06": {"broken": ["Al163–H271", "Al191–O250", "O260–H272"], "formed": ["Al163–O260", "H271–H272"]}, "barrier_eV": {"HSE06": 0.33, "HISS": 0.28, "r²SCAN": 0.3}, "reverse_barrier_eV": {"HSE06": 1.24, "HISS": 1.2, "r²SCAN": 1.35}, "reaction_energy_eV": {"HSE06": -0.91, "HISS": -0.92, "r²SCAN": -1.05}, "agreement_of_the_functionals": {"spread_of_the_barrier": "0.05 eV, or 15% of HSE06's barrier", "all_give_the_reaction_energy_one_sign": true}, "paths": {"HSE06": {"distance_along_it_angstrom": [0.0, 0.78, 1.54, 2.23, 3.41, 4.46, 5.45], "uncorrected_energy_eV": [0.0, 0.07, 0.27, 0.44, 0.13, -0.58, -0.88], "lengths_angstrom": {"Al162–H271": [2.84, 2.97, 2.97, 3.03, 2.74, 2.64, 2.58], "Al163–O260": [2.53, 2.82, 2.95, 2.9, 2.66, 1.93, 1.86], "Al163–H271": [1.65, 1.72, 1.69, 1.77, 2.38, 2.47, 2.63], "Al166–H271": [2.23, 1.97, 2.33, 2.56, 2.54, 2.67, 2.8], "Al191–O250": [2.17, 2.08, 2.28, 2.66, 2.74, 2.88, 2.96], "O260–H272": [0.97, 0.97, 0.98, 1.32, 1.91, 2.22, 2.86], "H271–H272": [2.43, 2.31, 1.56, 0.89, 0.75, 0.75, 0.75]}}, "r²SCAN": {"distance_along_it_angstrom": [0.0, 0.91, 1.8, 2.68, 3.46, 4.25, 5.08], "uncorrected_energy_eV": [0.0, 0.26, 0.4, 0.19, -0.21, -0.85, -1.02], "lengths_angstrom": {"Al162–H271": [2.8, 2.9, 3.02, 2.82, 2.7, 2.65, 2.61], "Al163–O260": [2.48, 2.82, 2.88, 2.73, 2.32, 1.88, 1.86], "Al163–H271": [1.65, 1.64, 1.76, 2.18, 2.48, 2.41, 2.65], "Al166–H271": [2.27, 2.55, 2.57, 2.5, 2.59, 2.65, 2.78], "Al191–O250": [2.19, 2.44, 2.63, 2.72, 2.78, 2.89, 2.94], "O260–H272": [0.97, 0.98, 1.29, 1.79, 2.05, 2.33, 2.88], "H271–H272": [2.45, 1.62, 0.91, 0.76, 0.75, 0.75, 0.75]}}}, "hydrogen's_vibrations_in_r²SCAN": {"moving_atoms_with_all_others_held": ["H271", "H272"], "harmonic_modes_per_cm": {"start": [686, 826, 905, 992, 1658, 3503], "top": ["92i", 682, 1164, 1276, 1654, 2191], "end": [292, 349, 450, 499, 669, 4225]}, "zero_point_energy_to_add_eV": {"barrier": {"H": -0.099, "D": -0.07}, "reverse_barrier": {"H": 0.03, "D": 0.021}, "reaction_energy": {"H": -0.129, "D": -0.091}}}, "rates": {"about": "Estimates as (kT/h) exp(−barrier/kT), with any zero-point term above, and with no entropy or tunnelling. They are for atoms that already lie as at that end, so the supply of a reactant isn't in them. A barrier under 0.15 eV has none, nor has a path with no top between its ends, or an end that is held or that lies over a dip. The isotope ratio is from the harmonic partition functions of the modes above. An error of 0.1 eV is a factor of 18 at 125 °C, and of 6 at 400 °C.", "forward at 125 °C": {"log10_per_second": {"HSE06": 10.0, "HISS": 10.6, "r²SCAN": 10.4}, "spread_in_decades": 0.6, "rate_over_that_with_D_for_every_moving_H": 2.6}, "forward at 400 °C": {"log10_per_second": {"HSE06": 11.4, "HISS": 11.8, "r²SCAN": 11.6}, "spread_in_decades": 0.4, "rate_over_that_with_D_for_every_moving_H": 2.0}, "reverse at 125 °C": {"log10_per_second": {"HSE06": -3.2, "HISS": -2.7, "r²SCAN": -4.5}, "spread_in_decades": 1.8, "rate_over_that_with_D_for_every_moving_H": 1.5}, "reverse at 400 °C": {"log10_per_second": {"HSE06": 3.6, "HISS": 3.9, "r²SCAN": 2.8}, "spread_in_decades": 1.1, "rate_over_that_with_D_for_every_moving_H": 1.7}}, "electrons_in_HSE06": {"gap of β-Ga₂O₃, eV": 4.19, "start": {"iao_charges": {"H271": -0.24, "H272": 0.4, "Al166": 1.31, "Al163": 1.13, "Al162": 1.37, "O260": -0.74}}, "top": {"iao_charges": {"H271": -0.15, "H272": 0.22, "Al166": 1.34, "Al163": 1.26, "Al162": 1.39, "O260": -0.89}}, "end": {"iao_charges": {"H271": 0.0, "H272": 0.07, "Al166": 1.31, "Al163": 1.34, "Al162": 1.37, "O260": -0.88}}}, "ends_in_HSE06": {"start": [{"atom": "H271", "bonds_angstrom": {"Al163": 1.647}}, {"atom": "H272", "bonds_angstrom": {"O260": 0.969}}, {"atom": "Al166", "bonds_angstrom": {"O205": 1.731, "O250": 1.799, "O202": 1.8, "O263": 1.839}, "bond_angles_degrees": [89.5, 102.3, 103.9, 105.7, 114.2, 134.0]}, {"atom": "Al163", "bonds_angstrom": {"H271": 1.647, "O246": 1.78, "O231": 1.821, "O250": 1.887}, "bond_angles_degrees": [86.1, 91.9, 105.6, 113.6, 120.6, 134.4]}, {"atom": "Al162", "bonds_angstrom": {"O230": 1.799, "O211": 1.801, "O231": 1.868, "O262": 1.9}, "bond_angles_degrees": [87.2, 91.5, 99.7, 106.5, 134.5, 147.3]}, {"atom": "O260", "bonds_angstrom": {"H272": 0.969, "Al170": 1.857, "Al190": 1.858}, "bond_angles_degrees": [108.2, 112.1, 124.6]}], "end": [{"atom": "H271", "bonds_angstrom": {"H272": 0.754}}, {"atom": "H272", "bonds_angstrom": {"H271": 0.754}}, {"atom": "Al166", "bonds_angstrom": {"O205": 1.73, "O250": 1.741, "O202": 1.804, "O263": 1.807}, "bond_angles_degrees": [96.9, 107.2, 107.6, 108.8, 113.4, 121.7]}, {"atom": "Al163", "bonds_angstrom": {"O246": 1.781, "O231": 1.821, "O260": 1.857, "O250": 1.937}, "bond_angles_degrees": [92.3, 92.8, 94.9, 106.6, 128.8, 147.6]}, {"atom": "Al162", "bonds_angstrom": {"O211": 1.796, "O230": 1.817, "O231": 1.853, "O262": 1.895}, "bond_angles_degrees": [86.0, 92.5, 99.5, 107.0, 132.7, 148.5]}, {"atom": "O260", "bonds_angstrom": {"Al170": 1.782, "Al190": 1.85, "Al163": 1.857}, "bond_angles_degrees": [114.5, 114.5, 129.0]}]}, "near_atoms_in_HSE06_angstrom": {"start": {"H272": [-1.19, 0.22, 0.03], "H271": [0.74, -1.27, -0.1], "O260": [-0.68, 0.98, 0.36], "Al163": [0.72, -0.21, -1.37], "Al170": [-0.11, 0.72, 2.1], "O231": [-0.98, -0.68, -1.82], "O246": [1.3, 1.45, -1.61], "O258": [1.15, -0.52, 2.47], "O202": [2.8, 0.06, 0.21], "Al190": [-1.48, 2.53, -0.28], "O250": [2.04, -1.32, -2.14], "Al162": [-1.44, -2.46, -1.49], "O232": [-1.35, 2.21, -2.04], "Al166": [2.9, -1.56, -0.58], "O245": [-1.71, 0.49, 2.71], "Al183": [2.9, 1.76, -0.6], "O259": [-2.3, -2.0, 1.62], "O228": [0.52, 2.28, 2.55], "Al168": [-3.12, -0.45, 2.02], "Al165": [-1.58, 0.41, -3.25], "O221": [0.02, 0.88, -3.89], "O212": [-0.55, 3.87, 0.31], "O215": [-3.96, -0.16, 0.27], "O230": [-1.61, -3.78, -0.27], "O219": [-3.17, 2.6, 0.34], "O205": [3.05, -2.88, 0.52], "O211": [-0.2, -3.47, -2.29], "O262": [-3.28, -2.09, -1.81], "O263": [4.51, -1.46, -1.47], "Al191": [3.84, -0.44, -2.95], "O248": [0.99, -5.01, 0.55], "Al177": [4.46, -2.72, 1.58]}, "top, those over 0.1 Å from the start": {"H272": [0.0, 0.0, 0.0], "H271": [0.53, -0.69, -0.19], "O260": [-0.7, 1.01, 0.48], "Al163": [0.61, -0.09, -1.86], "O231": [-1.08, -0.77, -1.9], "Al190": [-1.45, 2.45, -0.19], "O250": [1.81, -1.46, -2.04], "O232": [-1.3, 2.29, -1.99], "O245": [-1.73, 0.47, 2.83], "Al165": [-1.63, 0.24, -3.34], "O221": [0.1, 0.59, -3.69], "Al191": [4.02, -0.35, -3.0]}, "end, those over 0.1 Å from the start": {"H272": [-0.32, -1.96, 0.67], "H271": [0.33, -2.12, 0.32], "O260": [-0.37, 0.87, 0.25], "Al163": [0.52, 0.04, -1.15], "Al170": [-0.07, 0.72, 2.0], "O246": [1.36, 1.52, -1.69], "O202": [2.62, 0.04, 0.19], "Al190": [-1.38, 2.34, -0.24], "O250": [1.6, -1.45, -1.76], "O245": [-1.7, 0.51, 2.59], "O219": [-3.11, 2.5, 0.35], "Al191": [4.03, -0.32, -3.02]}}, "other_routes_in_r²SCAN": ["Its top lies 0.04 eV over the given one's."], "run_times": ["r²SCAN relaxation in our DFT code (270 atoms): 60 s on 16 vCPUs (AMD EPYC).", "r²SCAN single point with a search for lower states in our DFT code, 4 runs (270 to 271 atoms): 108 to 457 s each on 16 vCPUs (AMD EPYC, Intel Xeon).", "sketches of the reaction's routes from a model of springs: 5 s on 2 vCPUs (AMD EPYC).", "searches for saddles and their ends with a learned potential, and not DFT (271 atoms): 62 s on one shared H100.", "r²SCAN single point in our DFT code, 4 runs (271 atoms): 53 to 79 s each on 16 vCPUs (AMD EPYC, Intel Xeon).", "r²SCAN relaxation of a reaction's end in our DFT code, 6 runs (271 atoms): 81 to 225 s each on 16 vCPUs (AMD EPYC, Intel Xeon).", "r²SCAN elastic band in our DFT code, 2 runs (271 atoms): 1,010 to 1,027 s each on 16 vCPUs (AMD EPYC, Intel Xeon).", "HSE06 relaxation in our DFT code (270 atoms): 278 s on 16 vCPUs (AMD EPYC).", "HSE06 single point with a search for lower states in our DFT code, 4 runs (270 to 271 atoms): 558 to 1,072 s each on 32 vCPUs (AMD EPYC, AMD EPYC 9755, Intel Xeon).", "HSE06 relaxation of a reaction's end in our DFT code, 2 runs (271 atoms): 413 to 550 s each on 16 vCPUs (Intel Xeon, Intel Xeon 6975P-C).", "HSE06 elastic band in our DFT code (271 atoms): 2,924 s on 32 vCPUs (AMD EPYC).", "HISS single point with a search for lower states in our DFT code, 4 runs (270 to 271 atoms): 734 to 1,369 s each on 32 vCPUs (AMD EPYC, AMD EPYC 9755, Intel Xeon).", "r²SCAN displacements of hydrogen in our DFT code, 3 runs (271 atoms): 286 to 423 s each on 16 vCPUs (AMD EPYC, Intel Xeon)."]}